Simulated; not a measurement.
{"material": "amorphous P₀.₇Lu₀.₃O₂.₂ on GaN", "family": "amorphous insulators on GaN and silicon carbide", "design": {"channel": "GaN", "host": "P", "guest": "Lu", "share": 0.3, "nitrogen": 0}, "what": "one periodic stack of amorphous P₀.₇Lu₀.₃O₂.₂ and GaN(0001), with two interfaces", "formula": "Ga120Lu11H18N120O88P25", "method": "Quenched from the melt with the learned potential PET-MAD, and partly relaxed in r²SCAN with the channel's inner planes held. The barriers use this stack's line-up, HSE06 edges for the channel, and dielectric-dependent PBE0 edges for the vibrating glass. The channel is two mirrored halves, whose backs are capped with hydrogen and face each other across a gap.", "check_against_measurements": {"summary": "Barriers for holes were compared with 18 photoemission values from three groups, mostly of simple oxides on GaN. A change of insulator within one group's values was 0.63 eV off, against 1.03 eV for predicting no change, but among the metal oxides alone it was hardly better than predicting no change. Barriers for electrons failed the same check (1.6 eV off, no better than no change), and oxynitrides, the interface's own dipole and the other properties are unchecked.", "properties": {"barrier for holes": {"bar": "missed, with an error in a change of 0.63 eV, where 0.5 was allowed and predicting no change gives 1.03", "least_change_taken_as_resolved": "0.65 eV"}}, "failed": {"barrier for electrons": "an error in a change of 1.63 eV, against a bar of 0.50 and 1.60 for predicting no change"}}, "known_limit": "Against 12 measured cases on GaN and SiC, ten of this method's conduction edges were within about 0.8 eV, as often high as low. MgO's was about 3 eV too low, and that of an oxide of Al and Ti 1.5 eV too high. So a change in the barrier for electrons between insulators was no better than predicting none.", "caveats": ["By our own rule, a cell is partly crystallised if its cations' strongest Bragg peak is over half a perfect crystal's. Glassy ones have 0.15 to 0.4 of it, and some lie between.", "The hybrid's gaps of these glasses can miss those of real films by about 2 eV either way. Silica's is 9.9 eV against a measured 8.9 (Afanas'ev and Stesmans, 2000), and MgO's barriers on GaN are 2.3 eV for holes and 0.1 for electrons, against a measured 1.2 and 2.8 (Supardan and colleagues, 2019)."], "quench_ps": 13.8, "partly_crystallised": false, "strongest_bragg_peak_of_the_cations": 0.206, "barriers_ev": {"electrons": 3.503, "holes": 2.508}, "r2scan_gap_at_one_k_point_ev": 1.324, "largest_force_left_ev_angstrom": 0.108, "structure_from_learned_potential": {"lattice_angstrom": [[9.567, 5.524, 0.0], [-9.567, 5.524, 0.0], [0.0, 0.0, 47.638]], "sites_fractional": [["Ga", 0.9971, 0.5015, 0.5901], ["Ga", 0.1674, 0.8427, 0.5876], ["Ga", 0.0029, 0.9896, 0.59], ["Ga", 0.1638, 0.329, 0.5824], ["Ga", 0.333, 0.6691, 0.5914], ["Ga", 0.3227, 0.1542, 0.5911], ["Ga", 0.4968, 0.4959, 0.5865], ["Ga", 0.669, 0.8332, 0.5876], ["Ga", 0.5034, 0.9985, 0.588], ["Ga", 0.6522, 0.3201, 0.5889], ["Ga", 0.8257, 0.6578, 0.5886], ["Ga", 0.8347, 0.1608, 0.587], ["N", 0.1688, 0.6718, 0.5771], ["N", 0.3421, 0.0026, 0.5741], ["N", 0.1611, 0.1609, 0.575], ["N", 0.3287, 0.5012, 0.576], ["N", 0.499, 0.8292, 0.576], ["N", 0.4908, 0.3268, 0.5748], ["N", 0.6621, 0.6633, 0.5751], ["N", 0.8373, 0.996, 0.574], ["N", 0.6698, 0.1644, 0.5751], ["N", 0.8232, 0.4893, 0.5764], ["N", 0.9895, 0.8208, 0.5744], ["N", 0.9989, 0.3342, 0.5756], ["Ga", 0.1676, 0.668, 0.5353], ["Ga", 0.3349, 0.0012, 0.534], ["Ga", 0.1661, 0.1638, 0.5339], ["Ga", 0.334, 0.502, 0.534], ["Ga", 0.4998, 0.8329, 0.5347], ["Ga", 0.4987, 0.3316, 0.5345], ["Ga", 0.667, 0.6669, 0.5342], ["Ga", 0.8344, 0.9993, 0.5341], ["Ga", 0.6667, 0.1665, 0.5343], ["Ga", 0.8315, 0.4984, 0.535], ["Ga", 0.9982, 0.8318, 0.5341], ["Ga", 0.9984, 0.3337, 0.5339], ["N", 0.0, 0.5, 0.521], ["N", 0.1667, 0.8333, 0.521], ["N", 0.0, 0.0, 0.521], ["N", 0.1667, 0.3333, 0.521], ["N", 0.3333, 0.6667, 0.521], ["N", 0.3333, 0.1667, 0.521], ["N", 0.5, 0.5, 0.521], ["N", 0.6667, 0.8333, 0.521], ["N", 0.5, 0.0, 0.521], ["N", 0.6667, 0.3333, 0.521], ["N", 0.8333, 0.6667, 0.521], ["N", 0.8333, 0.1667, 0.521], ["Ga", 0.0, 0.5, 0.4799], ["Ga", 0.1667, 0.8333, 0.4799], ["Ga", 0.0, 0.0, 0.4799], ["Ga", 0.1667, 0.3333, 0.4799], ["Ga", 0.3333, 0.6667, 0.4799], ["Ga", 0.3333, 0.1667, 0.4799], ["Ga", 0.5, 0.5, 0.4799], ["Ga", 0.6667, 0.8333, 0.4799], ["Ga", 0.5, 0.0, 0.4799], ["Ga", 0.6667, 0.3333, 0.4799], ["Ga", 0.8333, 0.6667, 0.4799], ["Ga", 0.8333, 0.1667, 0.4799], ["N", 0.1667, 0.6667, 0.4665], ["N", 0.3333, 1.0, 0.4665], ["N", 0.1667, 0.1667, 0.4665], ["N", 0.3333, 0.5, 0.4665], ["N", 0.5, 0.8333, 0.4665], ["N", 0.5, 0.3333, 0.4665], ["N", 0.6667, 0.6667, 0.4665], ["N", 0.8333, 1.0, 0.4665], ["N", 0.6667, 0.1667, 0.4665], ["N", 0.8333, 0.5, 0.4665], ["N", 0.0, 0.8333, 0.4665], ["N", 1.0, 0.3333, 0.4665], ["Ga", 0.1667, 0.6667, 0.4254], ["Ga", 0.3333, 1.0, 0.4254], ["Ga", 0.1667, 0.1667, 0.4254], ["Ga", 0.3333, 0.5, 0.4254], ["Ga", 0.5, 0.8333, 0.4254], ["Ga", 0.5, 0.3333, 0.4254], ["Ga", 0.6667, 0.6667, 0.4254], ["Ga", 0.8333, 1.0, 0.4254], ["Ga", 0.6667, 0.1667, 0.4254], ["Ga", 0.8333, 0.5, 0.4254], ["Ga", 0.0, 0.8333, 0.4254], ["Ga", 1.0, 0.3333, 0.4254], ["N", 0.0, 0.5, 0.412], ["N", 0.1667, 0.8333, 0.412], ["N", 0.0, 0.0, 0.412], ["N", 0.1667, 0.3333, 0.412], ["N", 0.3333, 0.6667, 0.412], ["N", 0.3333, 0.1667, 0.412], ["N", 0.5, 0.5, 0.412], ["N", 0.6667, 0.8333, 0.412], ["N", 0.5, 0.0, 0.412], ["N", 0.6667, 0.3333, 0.412], ["N", 0.8333, 0.6667, 0.412], ["N", 0.8333, 0.1667, 0.412], ["Ga", 0.0, 0.5, 0.3709], ["Ga", 0.1667, 0.8333, 0.3709], ["Ga", 0.0, 0.0, 0.3709], ["Ga", 0.1667, 0.3333, 0.3709], ["Ga", 0.3333, 0.6667, 0.3709], ["Ga", 0.3333, 0.1667, 0.3709], ["Ga", 0.5, 0.5, 0.3709], ["Ga", 0.6667, 0.8333, 0.3709], ["Ga", 0.5, 0.0, 0.3709], ["Ga", 0.6667, 0.3333, 0.3709], ["Ga", 0.8333, 0.6667, 0.3709], ["Ga", 0.8333, 0.1667, 0.3709], ["N", 0.1667, 0.6667, 0.3575], ["N", 0.3333, 1.0, 0.3575], ["N", 0.1667, 0.1667, 0.3575], ["N", 0.3333, 0.5, 0.3575], ["N", 0.5, 0.8333, 0.3575], ["N", 0.5, 0.3333, 0.3575], ["N", 0.6667, 0.6667, 0.3575], ["N", 0.8333, 1.0, 0.3575], ["N", 0.6667, 0.1667, 0.3575], ["N", 0.8333, 0.5, 0.3575], ["N", 0.0, 0.8333, 0.3575], ["N", 1.0, 0.3333, 0.3575], ["H", 0.3333, 1.0, 0.336], ["H", 0.1667, 0.1667, 0.336], ["H", 0.3333, 0.5, 0.336], ["H", 0.5, 0.8333, 0.336], ["H", 0.6667, 0.6667, 0.336], ["H", 0.6667, 0.1667, 0.336], ["H", 0.8333, 0.5, 0.336], ["H", 0.0, 0.8333, 0.336], ["H", 1.0, 0.3333, 0.336], ["Ga", 0.0006, 0.4985, 0.0025], ["Ga", 0.1716, 0.8357, 0.9978], ["Ga", 0.0018, 0.9989, 0.9985], ["Ga", 0.1684, 0.3351, 0.0011], ["Ga", 0.3396, 0.6676, 0.0006], ["Ga", 0.3403, 0.1689, 0.9991], ["Ga", 0.5044, 0.4989, 0.0009], ["Ga", 0.6706, 0.8332, 0.0007], ["Ga", 0.504, 0.9948, 0.9993], ["Ga", 0.6688, 0.3326, 0.0045], ["Ga", 0.838, 0.6663, 0.9978], ["Ga", 0.8399, 0.1676, 0.9998], ["N", 0.1703, 0.6675, 0.0123], ["N", 0.3392, 0.0015, 0.0122], ["N", 0.1716, 0.1677, 0.012], ["N", 0.3375, 0.4998, 0.0134], ["N", 0.5038, 0.8321, 0.0151], ["N", 0.5009, 0.3322, 0.0155], ["N", 0.672, 0.6664, 0.0129], ["N", 0.8353, 0.0008, 0.0135], ["N", 0.6701, 0.1636, 0.0129], ["N", 0.8362, 0.5019, 0.0145], ["N", 0.0046, 0.8317, 0.0127], ["N", 0.0021, 0.3331, 0.0153], ["Ga", 0.1677, 0.6679, 0.054], ["Ga", 0.3342, 0.0002, 0.0537], ["Ga", 0.1672, 0.1663, 0.0537], ["Ga", 0.334, 0.5002, 0.0545], ["Ga", 0.5008, 0.8335, 0.055], ["Ga", 0.499, 0.3329, 0.0554], ["Ga", 0.668, 0.6668, 0.0541], ["Ga", 0.8337, 0.0002, 0.0542], ["Ga", 0.6671, 0.1649, 0.0544], ["Ga", 0.8341, 0.5016, 0.0551], ["Ga", 0.0007, 0.8329, 0.0536], ["Ga", 0.9999, 0.3328, 0.0553], ["N", 0.0, 0.5, 0.068], ["N", 0.1667, 0.8333, 0.068], ["N", 0.0, 0.0, 0.068], ["N", 0.1667, 0.3333, 0.068], ["N", 0.3333, 0.6667, 0.068], ["N", 0.3333, 0.1667, 0.068], ["N", 0.5, 0.5, 0.068], ["N", 0.6667, 0.8333, 0.068], ["N", 0.5, 0.0, 0.068], ["N", 0.6667, 0.3333, 0.068], ["N", 0.8333, 0.6667, 0.068], ["N", 0.8333, 0.1667, 0.068], ["Ga", 0.0, 0.5, 0.109], ["Ga", 0.1667, 0.8333, 0.109], ["Ga", 0.0, 0.0, 0.109], ["Ga", 0.1667, 0.3333, 0.109], ["Ga", 0.3333, 0.6667, 0.109], ["Ga", 0.3333, 0.1667, 0.109], ["Ga", 0.5, 0.5, 0.109], ["Ga", 0.6667, 0.8333, 0.109], ["Ga", 0.5, 0.0, 0.109], ["Ga", 0.6667, 0.3333, 0.109], ["Ga", 0.8333, 0.6667, 0.109], ["Ga", 0.8333, 0.1667, 0.109], ["N", 0.1667, 0.6667, 0.1225], ["N", 0.3333, 1.0, 0.1225], ["N", 0.1667, 0.1667, 0.1225], ["N", 0.3333, 0.5, 0.1225], ["N", 0.5, 0.8333, 0.1225], ["N", 0.5, 0.3333, 0.1225], ["N", 0.6667, 0.6667, 0.1225], ["N", 0.8333, 1.0, 0.1225], ["N", 0.6667, 0.1667, 0.1225], ["N", 0.8333, 0.5, 0.1225], ["N", 0.0, 0.8333, 0.1225], ["N", 1.0, 0.3333, 0.1225], ["Ga", 0.1667, 0.6667, 0.1636], ["Ga", 0.3333, 1.0, 0.1636], ["Ga", 0.1667, 0.1667, 0.1636], ["Ga", 0.3333, 0.5, 0.1636], ["Ga", 0.5, 0.8333, 0.1636], ["Ga", 0.5, 0.3333, 0.1636], ["Ga", 0.6667, 0.6667, 0.1636], ["Ga", 0.8333, 1.0, 0.1636], ["Ga", 0.6667, 0.1667, 0.1636], ["Ga", 0.8333, 0.5, 0.1636], ["Ga", 0.0, 0.8333, 0.1636], ["Ga", 1.0, 0.3333, 0.1636], ["N", 0.0, 0.5, 0.177], ["N", 0.1667, 0.8333, 0.177], ["N", 0.0, 0.0, 0.177], ["N", 0.1667, 0.3333, 0.177], ["N", 0.3333, 0.6667, 0.177], ["N", 0.3333, 0.1667, 0.177], ["N", 0.5, 0.5, 0.177], ["N", 0.6667, 0.8333, 0.177], ["N", 0.5, 0.0, 0.177], ["N", 0.6667, 0.3333, 0.177], ["N", 0.8333, 0.6667, 0.177], ["N", 0.8333, 0.1667, 0.177], ["Ga", 0.0, 0.5, 0.2181], ["Ga", 0.1667, 0.8333, 0.2181], ["Ga", 0.0, 0.0, 0.2181], ["Ga", 0.1667, 0.3333, 0.2181], ["Ga", 0.3333, 0.6667, 0.2181], ["Ga", 0.3333, 0.1667, 0.2181], ["Ga", 0.5, 0.5, 0.2181], ["Ga", 0.6667, 0.8333, 0.2181], ["Ga", 0.5, 0.0, 0.2181], ["Ga", 0.6667, 0.3333, 0.2181], ["Ga", 0.8333, 0.6667, 0.2181], ["Ga", 0.8333, 0.1667, 0.2181], ["N", 0.1667, 0.6667, 0.2315], ["N", 0.3333, 1.0, 0.2315], ["N", 0.1667, 0.1667, 0.2315], ["N", 0.3333, 0.5, 0.2315], ["N", 0.5, 0.8333, 0.2315], ["N", 0.5, 0.3333, 0.2315], ["N", 0.6667, 0.6667, 0.2315], ["N", 0.8333, 1.0, 0.2315], ["N", 0.6667, 0.1667, 0.2315], ["N", 0.8333, 0.5, 0.2315], ["N", 0.0, 0.8333, 0.2315], ["N", 1.0, 0.3333, 0.2315], ["H", 0.3333, 1.0, 0.2529], ["H", 0.1667, 0.1667, 0.2529], ["H", 0.3333, 0.5, 0.2529], ["H", 0.5, 0.8333, 0.2529], ["H", 0.6667, 0.6667, 0.2529], ["H", 0.6667, 0.1667, 0.2529], ["H", 0.8333, 0.5, 0.2529], ["H", 0.0, 0.8333, 0.2529], ["H", 1.0, 0.3333, 0.2529], ["P", 0.5138, 0.1224, 0.645], ["O", 0.0731, 0.41, 0.851], ["O", 0.7927, 0.5154, 0.6707], ["O", 0.1401, 0.9401, 0.7064], ["Lu", 0.5475, 0.9396, 0.7852], ["P", 0.8992, 0.5991, 0.775], ["O", 0.3538, 0.2463, 0.7769], ["O", 0.5051, 0.8093, 0.9193], ["O", 0.789, 0.6417, 0.6268], ["O", 0.0218, 0.3407, 0.6667], ["P", 0.5205, 0.3401, 0.9513], ["O", 0.2467, 0.3889, 0.6487], ["O", 0.8408, 0.6507, 0.9593], ["O", 0.4533, 0.3087, 0.7264], ["O", 0.9571, 0.9884, 0.6287], ["O", 0.5273, 0.9594, 0.9618], ["O", 0.7409, 0.7126, 0.6737], ["O", 0.2742, 0.4514, 0.8786], ["O", 0.0194, 0.3733, 0.9204], ["O", 0.5012, 0.7313, 0.7659], ["O", 0.8419, 0.1359, 0.6252], ["O", 0.3116, 0.8423, 0.7776], ["O", 0.1707, 0.9661, 0.6143], ["O", 0.5686, 0.6521, 0.7208], ["P", 0.4807, 0.6185, 0.7466], ["O", 0.8174, 0.0013, 0.6692], ["O", 0.7999, 0.5747, 0.8018], ["P", 0.825, 0.6607, 0.6581], ["P", 0.7588, 0.4652, 0.827], ["P", 0.4648, 0.3416, 0.7571], ["P", 0.1941, 0.7933, 0.7983], ["O", 0.3378, 0.7347, 0.8675], ["O", 0.8481, 0.4018, 0.8262], ["P", 0.5223, 0.1815, 0.8337], ["O", 0.5095, 0.4655, 0.9627], ["Lu", 0.8959, 0.8369, 0.9321], ["O", 0.1493, 0.6897, 0.9219], ["Lu", 0.143, 0.5487, 0.892], ["O", 0.4818, 0.4932, 0.7628], ["O", 0.8616, 0.4431, 0.7677], ["O", 0.4802, 0.4951, 0.6252], ["O", 0.7785, 0.5573, 0.8531], ["O", 0.6529, 0.3406, 0.9659], ["P", 0.2142, 0.4126, 0.8495], ["P", 0.8776, 0.0562, 0.7986], ["O", 0.6007, 0.3547, 0.8253], ["O", 0.5401, 0.1075, 0.8087], ["O", 0.8784, 0.1771, 0.8132], ["O", 0.4718, 0.8153, 0.8221], ["Lu", 0.6021, 0.3421, 0.6898], ["O", 0.3193, 0.5496, 0.7361], ["O", 0.8837, 0.2066, 0.9613], ["O", 0.3424, 0.6039, 0.6829], ["O", 0.0058, 0.5199, 0.6268], ["O", 0.7328, 0.9342, 0.7942], ["P", 0.2409, 0.5208, 0.7076], ["Lu", 0.0152, 0.5469, 0.6677], ["O", 0.985, 0.7528, 0.662], ["P", 0.7963, 0.0289, 0.89], ["O", 0.9369, 0.1501, 0.8798], ["O", 0.7255, 0.9656, 0.7315], ["O", 0.4962, 0.8435, 0.6721], ["Lu", 0.6625, 0.8344, 0.6929], ["P", 0.7204, 0.32, 0.7537], ["O", 0.3903, 0.2033, 0.9603], ["O", 0.0915, 0.8816, 0.9174], ["O", 0.1471, 0.3724, 0.9637], ["P", 0.8765, 0.0791, 0.7354], ["O", 0.5606, 0.2496, 0.6242], ["P", 0.5135, 0.8197, 0.9508], ["O", 0.2112, 0.7042, 0.8222], ["Lu", 0.1455, 0.9862, 0.657], ["Lu", 0.2091, 0.1213, 0.8106], ["O", 0.1622, 0.8989, 0.8099], ["P", 0.0076, 0.347, 0.9515], ["P", 0.8906, 0.579, 0.878], ["O", 0.2085, 0.3686, 0.701], ["O", 0.5753, 0.3666, 0.9216], ["O", 0.3158, 0.5559, 0.8303], ["O", 0.214, 0.8648, 0.9604], ["O", 0.3054, 0.2338, 0.6253], ["O", 0.9714, 0.4618, 0.9634], ["O", 0.6107, 0.36, 0.7673], ["O", 0.8599, 0.4325, 0.888], ["O", 0.9869, 0.0232, 0.8088], ["O", 0.1101, 0.1556, 0.6724], ["P", 0.3436, 0.7074, 0.8366], ["O", 0.8066, 0.9086, 0.9021], ["O", 0.9765, 0.982, 0.9622], ["P", 0.0798, 0.9711, 0.7309], ["O", 0.6955, 0.8695, 0.6259], ["O", 0.9492, 0.9788, 0.7239], ["O", 0.618, 0.18, 0.6694], ["O", 0.5103, 0.0042, 0.6271], ["O", 0.5987, 0.1719, 0.8594], ["O", 0.0533, 0.6625, 0.7849], ["P", 0.3588, 0.7293, 0.6606], ["P", 0.128, 0.2987, 0.6719], ["O", 0.6884, 0.1778, 0.7616], ["O", 0.7192, 0.0855, 0.9085], ["O", 0.9385, 0.2046, 0.7182], ["O", 0.036, 0.6564, 0.8668], ["O", 0.2151, 0.2975, 0.8328], ["O", 0.3741, 0.1472, 0.8384], ["O", 0.3671, 0.6807, 0.6309], ["O", 0.4429, 0.3634, 0.6695], ["O", 0.878, 0.6788, 0.753], ["O", 0.6989, 0.9875, 0.8631], ["Lu", 0.8098, 0.478, 0.9344], ["O", 0.8448, 0.638, 0.9019], ["P", 0.3785, 0.3691, 0.6423], ["P", 0.1992, 0.846, 0.9278], ["P", 0.8256, 0.0001, 0.6378], ["O", 0.3795, 0.6928, 0.9628], ["O", 0.1388, 0.0049, 0.759], ["O", 0.6443, 0.8138, 0.9617], ["O", 0.3389, 0.9394, 0.9132], ["Lu", 0.5122, 0.9596, 0.8906], ["O", 0.9312, 0.1122, 0.7661], ["Lu", 0.843, 0.2361, 0.8537], ["O", 0.7337, 0.3545, 0.7231], ["O", 0.3695, 0.0739, 0.6578], ["O", 0.2288, 0.7386, 0.6646], ["O", 0.1198, 0.5427, 0.7092]]}, "structure_after_r2scan": {"lattice_angstrom": [[9.567, 5.524, 0.0], [-9.567, 5.524, 0.0], [0.0, 0.0, 47.638]], "sites_fractional": [["Ga", 0.9975, 0.5048, 0.5906], ["Ga", 0.1671, 0.8454, 0.588], ["Ga", 0.0029, 0.9919, 0.5901], ["Ga", 0.1643, 0.331, 0.5829], ["Ga", 0.3337, 0.6718, 0.5915], ["Ga", 0.3208, 0.1558, 0.5913], ["Ga", 0.4971, 0.4986, 0.5867], ["Ga", 0.6698, 0.8363, 0.588], ["Ga", 0.503, 0.0008, 0.5884], ["Ga", 0.6515, 0.3223, 0.589], ["Ga", 0.826, 0.6601, 0.5889], ["Ga", 0.835, 0.1646, 0.5867], ["N", 0.1694, 0.6743, 0.5773], ["N", 0.3421, 0.0047, 0.5742], ["N", 0.1604, 0.1627, 0.5747], ["N", 0.329, 0.5036, 0.5761], ["N", 0.4998, 0.8321, 0.5762], ["N", 0.4902, 0.3291, 0.5749], ["N", 0.6625, 0.6662, 0.5753], ["N", 0.8374, 0.999, 0.5741], ["N", 0.669, 0.1666, 0.5752], ["N", 0.8227, 0.4915, 0.5766], ["N", 0.9894, 0.8228, 0.5745], ["N", 0.9999, 0.338, 0.5758], ["Ga", 0.1677, 0.6685, 0.5355], ["Ga", 0.335, 0.0014, 0.5341], ["Ga", 0.166, 0.1642, 0.5339], ["Ga", 0.3339, 0.5023, 0.5341], ["Ga", 0.4999, 0.8334, 0.5349], ["Ga", 0.4984, 0.3318, 0.5346], ["Ga", 0.6671, 0.6674, 0.5344], ["Ga", 0.8344, 0.9995, 0.5341], ["Ga", 0.6664, 0.1667, 0.5343], ["Ga", 0.8313, 0.4987, 0.5352], ["Ga", 0.9982, 0.8321, 0.5342], ["Ga", 0.9988, 0.3343, 0.5341], ["N", 0.0, 0.5, 0.521], ["N", 0.1667, 0.8333, 0.521], ["N", 0.0, 0.0, 0.521], ["N", 0.1667, 0.3333, 0.521], ["N", 0.3333, 0.6667, 0.521], ["N", 0.3333, 0.1667, 0.521], ["N", 0.5, 0.5, 0.521], ["N", 0.6667, 0.8333, 0.521], ["N", 0.5, 0.0, 0.521], ["N", 0.6667, 0.3333, 0.521], ["N", 0.8333, 0.6667, 0.521], ["N", 0.8333, 0.1667, 0.521], ["Ga", 0.0, 0.5, 0.4799], ["Ga", 0.1667, 0.8333, 0.4799], ["Ga", 0.0, 0.0, 0.4799], ["Ga", 0.1667, 0.3333, 0.4799], ["Ga", 0.3333, 0.6667, 0.4799], ["Ga", 0.3333, 0.1667, 0.4799], ["Ga", 0.5, 0.5, 0.4799], ["Ga", 0.6667, 0.8333, 0.4799], ["Ga", 0.5, 0.0, 0.4799], ["Ga", 0.6667, 0.3333, 0.4799], ["Ga", 0.8333, 0.6667, 0.4799], ["Ga", 0.8333, 0.1667, 0.4799], ["N", 0.1667, 0.6667, 0.4665], ["N", 0.3333, 1.0, 0.4665], ["N", 0.1667, 0.1667, 0.4665], ["N", 0.3333, 0.5, 0.4665], ["N", 0.5, 0.8333, 0.4665], ["N", 0.5, 0.3333, 0.4665], ["N", 0.6667, 0.6667, 0.4665], ["N", 0.8333, 1.0, 0.4665], ["N", 0.6667, 0.1667, 0.4665], ["N", 0.8333, 0.5, 0.4665], ["N", 0.0, 0.8333, 0.4665], ["N", 1.0, 0.3333, 0.4665], ["Ga", 0.1667, 0.6667, 0.4254], ["Ga", 0.3333, 1.0, 0.4254], ["Ga", 0.1667, 0.1667, 0.4254], ["Ga", 0.3333, 0.5, 0.4254], ["Ga", 0.5, 0.8333, 0.4254], ["Ga", 0.5, 0.3333, 0.4254], ["Ga", 0.6667, 0.6667, 0.4254], ["Ga", 0.8333, 1.0, 0.4254], ["Ga", 0.6667, 0.1667, 0.4254], ["Ga", 0.8333, 0.5, 0.4254], ["Ga", 0.0, 0.8333, 0.4254], ["Ga", 1.0, 0.3333, 0.4254], ["N", 0.0, 0.5, 0.412], ["N", 0.1667, 0.8333, 0.412], ["N", 0.0, 0.0, 0.412], ["N", 0.1667, 0.3333, 0.412], ["N", 0.3333, 0.6667, 0.412], ["N", 0.3333, 0.1667, 0.412], ["N", 0.5, 0.5, 0.412], ["N", 0.6667, 0.8333, 0.412], ["N", 0.5, 0.0, 0.412], ["N", 0.6667, 0.3333, 0.412], ["N", 0.8333, 0.6667, 0.412], ["N", 0.8333, 0.1667, 0.412], ["Ga", 0.0, 0.5, 0.3709], ["Ga", 0.1667, 0.8333, 0.3709], ["Ga", 0.0, 0.0, 0.3709], ["Ga", 0.1667, 0.3333, 0.3709], ["Ga", 0.3333, 0.6667, 0.3709], ["Ga", 0.3333, 0.1667, 0.3709], ["Ga", 0.5, 0.5, 0.3709], ["Ga", 0.6667, 0.8333, 0.3709], ["Ga", 0.5, 0.0, 0.3709], ["Ga", 0.6667, 0.3333, 0.3709], ["Ga", 0.8333, 0.6667, 0.3709], ["Ga", 0.8333, 0.1667, 0.3709], ["N", 0.1667, 0.6667, 0.3575], ["N", 0.3333, 1.0, 0.3575], ["N", 0.1667, 0.1667, 0.3575], ["N", 0.3333, 0.5, 0.3575], ["N", 0.5, 0.8333, 0.3575], ["N", 0.5, 0.3333, 0.3575], ["N", 0.6667, 0.6667, 0.3575], ["N", 0.8333, 1.0, 0.3575], ["N", 0.6667, 0.1667, 0.3575], ["N", 0.8333, 0.5, 0.3575], ["N", 0.0, 0.8333, 0.3575], ["N", 1.0, 0.3333, 0.3575], ["H", 0.3333, 1.0, 0.336], ["H", 0.1667, 0.1667, 0.336], ["H", 0.3333, 0.5, 0.336], ["H", 0.5, 0.8333, 0.336], ["H", 0.6667, 0.6667, 0.336], ["H", 0.6667, 0.1667, 0.336], ["H", 0.8333, 0.5, 0.336], ["H", 0.0, 0.8333, 0.336], ["H", 1.0, 0.3333, 0.336], ["Ga", 0.0001, 0.4992, 0.0034], ["Ga", 0.1704, 0.8358, 0.9983], ["Ga", 0.0001, 0.9981, 0.9985], ["Ga", 0.1677, 0.3355, 0.0008], ["Ga", 0.3384, 0.6676, 0.0008], ["Ga", 0.3403, 0.169, 0.9989], ["Ga", 0.5037, 0.4988, 0.0009], ["Ga", 0.67, 0.8336, 0.0004], ["Ga", 0.5032, 0.995, 0.9995], ["Ga", 0.6687, 0.3333, 0.0045], ["Ga", 0.8375, 0.6665, 0.9979], ["Ga", 0.8393, 0.168, 0.9999], ["N", 0.1701, 0.6681, 0.0126], ["N", 0.3387, 0.0018, 0.0124], ["N", 0.1711, 0.1679, 0.0116], ["N", 0.3368, 0.4998, 0.0133], ["N", 0.5034, 0.8322, 0.0151], ["N", 0.5007, 0.3324, 0.0155], ["N", 0.6712, 0.6668, 0.0128], ["N", 0.8339, 0.0011, 0.0136], ["N", 0.6695, 0.164, 0.0129], ["N", 0.8355, 0.5023, 0.0147], ["N", 0.0038, 0.8317, 0.0129], ["N", 0.0019, 0.3331, 0.0155], ["Ga", 0.1678, 0.6681, 0.0542], ["Ga", 0.3342, 0.0005, 0.0537], ["Ga", 0.1672, 0.1663, 0.0535], ["Ga", 0.3339, 0.5, 0.0544], ["Ga", 0.5009, 0.8335, 0.055], ["Ga", 0.4989, 0.3329, 0.0554], ["Ga", 0.6679, 0.667, 0.0539], ["Ga", 0.8333, 0.0001, 0.0542], ["Ga", 0.667, 0.165, 0.0543], ["Ga", 0.8338, 0.5018, 0.0552], ["Ga", 0.0004, 0.8328, 0.0536], ["Ga", 0.9999, 0.3326, 0.0554], ["N", 0.0, 0.5, 0.068], ["N", 0.1667, 0.8333, 0.068], ["N", 0.0, 0.0, 0.068], ["N", 0.1667, 0.3333, 0.068], ["N", 0.3333, 0.6667, 0.068], ["N", 0.3333, 0.1667, 0.068], ["N", 0.5, 0.5, 0.068], ["N", 0.6667, 0.8333, 0.068], ["N", 0.5, 0.0, 0.068], ["N", 0.6667, 0.3333, 0.068], ["N", 0.8333, 0.6667, 0.068], ["N", 0.8333, 0.1667, 0.068], ["Ga", 0.0, 0.5, 0.109], ["Ga", 0.1667, 0.8333, 0.109], ["Ga", 0.0, 0.0, 0.109], ["Ga", 0.1667, 0.3333, 0.109], ["Ga", 0.3333, 0.6667, 0.109], ["Ga", 0.3333, 0.1667, 0.109], ["Ga", 0.5, 0.5, 0.109], ["Ga", 0.6667, 0.8333, 0.109], ["Ga", 0.5, 0.0, 0.109], ["Ga", 0.6667, 0.3333, 0.109], ["Ga", 0.8333, 0.6667, 0.109], ["Ga", 0.8333, 0.1667, 0.109], ["N", 0.1667, 0.6667, 0.1225], ["N", 0.3333, 1.0, 0.1225], ["N", 0.1667, 0.1667, 0.1225], ["N", 0.3333, 0.5, 0.1225], ["N", 0.5, 0.8333, 0.1225], ["N", 0.5, 0.3333, 0.1225], ["N", 0.6667, 0.6667, 0.1225], ["N", 0.8333, 1.0, 0.1225], ["N", 0.6667, 0.1667, 0.1225], ["N", 0.8333, 0.5, 0.1225], ["N", 0.0, 0.8333, 0.1225], ["N", 1.0, 0.3333, 0.1225], ["Ga", 0.1667, 0.6667, 0.1636], ["Ga", 0.3333, 1.0, 0.1636], ["Ga", 0.1667, 0.1667, 0.1636], ["Ga", 0.3333, 0.5, 0.1636], ["Ga", 0.5, 0.8333, 0.1636], ["Ga", 0.5, 0.3333, 0.1636], ["Ga", 0.6667, 0.6667, 0.1636], ["Ga", 0.8333, 1.0, 0.1636], ["Ga", 0.6667, 0.1667, 0.1636], ["Ga", 0.8333, 0.5, 0.1636], ["Ga", 0.0, 0.8333, 0.1636], ["Ga", 1.0, 0.3333, 0.1636], ["N", 0.0, 0.5, 0.177], ["N", 0.1667, 0.8333, 0.177], ["N", 0.0, 0.0, 0.177], ["N", 0.1667, 0.3333, 0.177], ["N", 0.3333, 0.6667, 0.177], ["N", 0.3333, 0.1667, 0.177], ["N", 0.5, 0.5, 0.177], ["N", 0.6667, 0.8333, 0.177], ["N", 0.5, 0.0, 0.177], ["N", 0.6667, 0.3333, 0.177], ["N", 0.8333, 0.6667, 0.177], ["N", 0.8333, 0.1667, 0.177], ["Ga", 0.0, 0.5, 0.2181], ["Ga", 0.1667, 0.8333, 0.2181], ["Ga", 0.0, 0.0, 0.2181], ["Ga", 0.1667, 0.3333, 0.2181], ["Ga", 0.3333, 0.6667, 0.2181], ["Ga", 0.3333, 0.1667, 0.2181], ["Ga", 0.5, 0.5, 0.2181], ["Ga", 0.6667, 0.8333, 0.2181], ["Ga", 0.5, 0.0, 0.2181], ["Ga", 0.6667, 0.3333, 0.2181], ["Ga", 0.8333, 0.6667, 0.2181], ["Ga", 0.8333, 0.1667, 0.2181], ["N", 0.1667, 0.6667, 0.2315], ["N", 0.3333, 1.0, 0.2315], ["N", 0.1667, 0.1667, 0.2315], ["N", 0.3333, 0.5, 0.2315], ["N", 0.5, 0.8333, 0.2315], ["N", 0.5, 0.3333, 0.2315], ["N", 0.6667, 0.6667, 0.2315], ["N", 0.8333, 1.0, 0.2315], ["N", 0.6667, 0.1667, 0.2315], ["N", 0.8333, 0.5, 0.2315], ["N", 0.0, 0.8333, 0.2315], ["N", 1.0, 0.3333, 0.2315], ["H", 0.3333, 1.0, 0.2529], ["H", 0.1667, 0.1667, 0.2529], ["H", 0.3333, 0.5, 0.2529], ["H", 0.5, 0.8333, 0.2529], ["H", 0.6667, 0.6667, 0.2529], ["H", 0.6667, 0.1667, 0.2529], ["H", 0.8333, 0.5, 0.2529], ["H", 0.0, 0.8333, 0.2529], ["H", 1.0, 0.3333, 0.2529], ["P", 0.5122, 0.1295, 0.6453], ["O", 0.0674, 0.4205, 0.8499], ["O", 0.792, 0.529, 0.6705], ["O", 0.1352, 0.9593, 0.706], ["Lu", 0.5463, 0.957, 0.785], ["P", 0.8984, 0.6126, 0.7739], ["O", 0.3569, 0.2661, 0.7757], ["O", 0.4976, 0.8089, 0.9192], ["O", 0.7909, 0.6585, 0.6269], ["O", 0.0225, 0.3555, 0.6667], ["P", 0.5224, 0.3417, 0.9513], ["O", 0.2458, 0.3995, 0.6486], ["O", 0.8385, 0.6494, 0.9595], ["O", 0.4609, 0.3349, 0.7257], ["O", 0.9581, 0.9975, 0.6289], ["O", 0.5209, 0.9574, 0.962], ["O", 0.7432, 0.7276, 0.674], ["O", 0.2693, 0.4623, 0.8772], ["O", 0.0118, 0.3813, 0.921], ["O", 0.4968, 0.7458, 0.7661], ["O", 0.8445, 0.1466, 0.625], ["O", 0.3111, 0.8573, 0.7768], ["O", 0.1707, 0.9718, 0.6142], ["O", 0.5723, 0.6723, 0.7213], ["P", 0.4836, 0.6354, 0.747], ["O", 0.8198, 0.0156, 0.669], ["O", 0.8015, 0.5901, 0.8009], ["P", 0.826, 0.6752, 0.6582], ["P", 0.7571, 0.4787, 0.8258], ["P", 0.471, 0.3625, 0.7567], ["P", 0.1925, 0.8094, 0.7971], ["O", 0.3303, 0.7448, 0.8671], ["O", 0.8445, 0.4133, 0.8252], ["P", 0.5181, 0.1983, 0.8328], ["O", 0.5072, 0.4644, 0.9628], ["Lu", 0.8802, 0.8339, 0.932], ["O", 0.1326, 0.6863, 0.923], ["Lu", 0.1342, 0.5537, 0.8913], ["O", 0.4929, 0.5152, 0.7634], ["O", 0.864, 0.457, 0.7671], ["O", 0.4806, 0.5005, 0.6253], ["O", 0.777, 0.5696, 0.8522], ["O", 0.6558, 0.3447, 0.9659], ["P", 0.2097, 0.426, 0.848], ["P", 0.8724, 0.0681, 0.7985], ["O", 0.5985, 0.371, 0.8238], ["O", 0.5324, 0.1213, 0.8079], ["O", 0.8689, 0.1852, 0.8137], ["O", 0.4682, 0.832, 0.8222], ["Lu", 0.6029, 0.3541, 0.6895], ["O", 0.3218, 0.5577, 0.7362], ["O", 0.8815, 0.2087, 0.9614], ["O", 0.3442, 0.6145, 0.6832], ["O", 0.0013, 0.5329, 0.627], ["O", 0.7292, 0.9441, 0.7938], ["P", 0.2423, 0.5326, 0.708], ["Lu", 0.0148, 0.5595, 0.6683], ["O", 0.9859, 0.7657, 0.6624], ["P", 0.7883, 0.0395, 0.891], ["O", 0.9272, 0.1653, 0.8817], ["O", 0.7198, 0.984, 0.7316], ["O", 0.4952, 0.8543, 0.6723], ["Lu", 0.6654, 0.8515, 0.6933], ["P", 0.7229, 0.3337, 0.7534], ["O", 0.3932, 0.2035, 0.9603], ["O", 0.0804, 0.8824, 0.9184], ["O", 0.1439, 0.3727, 0.9635], ["P", 0.8703, 0.0988, 0.7356], ["O", 0.5595, 0.2569, 0.6245], ["P", 0.508, 0.8189, 0.9507], ["O", 0.2079, 0.7237, 0.8218], ["Lu", 0.1438, 0.9991, 0.657], ["Lu", 0.207, 0.1366, 0.8086], ["O", 0.1592, 0.9149, 0.8082], ["P", 0.0044, 0.35, 0.9519], ["P", 0.8854, 0.5868, 0.8774], ["O", 0.2058, 0.3789, 0.7012], ["O", 0.5766, 0.368, 0.9216], ["O", 0.3094, 0.5713, 0.8292], ["O", 0.2066, 0.8653, 0.9609], ["O", 0.2999, 0.2408, 0.6252], ["O", 0.9689, 0.4631, 0.9646], ["O", 0.6138, 0.3746, 0.7669], ["O", 0.8569, 0.4392, 0.8863], ["O", 0.9838, 0.0379, 0.8083], ["O", 0.1064, 0.1678, 0.6725], ["P", 0.3385, 0.7223, 0.836], ["O", 0.8027, 0.9198, 0.9021], ["O", 0.9638, 0.9761, 0.9627], ["P", 0.0759, 0.9933, 0.7303], ["O", 0.6962, 0.8801, 0.6261], ["O", 0.9439, 0.9988, 0.7237], ["O", 0.6151, 0.1868, 0.6698], ["O", 0.5102, 0.0119, 0.6275], ["O", 0.5958, 0.1895, 0.8583], ["O", 0.0532, 0.6789, 0.7835], ["P", 0.3595, 0.7381, 0.6608], ["P", 0.1271, 0.3116, 0.6719], ["O", 0.6913, 0.1927, 0.7622], ["O", 0.706, 0.0867, 0.9105], ["O", 0.9321, 0.2251, 0.7187], ["O", 0.0323, 0.6671, 0.8673], ["O", 0.2125, 0.3137, 0.8307], ["O", 0.3708, 0.1663, 0.8375], ["O", 0.3681, 0.6888, 0.6312], ["O", 0.4366, 0.3678, 0.6696], ["O", 0.873, 0.6876, 0.7516], ["O", 0.6921, 0.9995, 0.864], ["Lu", 0.8136, 0.4803, 0.9341], ["O", 0.836, 0.6394, 0.9017], ["P", 0.3754, 0.376, 0.6423], ["P", 0.1864, 0.8441, 0.9286], ["P", 0.827, 0.0108, 0.6377], ["O", 0.3752, 0.6916, 0.9629], ["O", 0.1354, 0.0286, 0.7583], ["O", 0.6399, 0.8134, 0.9613], ["O", 0.3261, 0.9344, 0.9137], ["Lu", 0.5024, 0.9617, 0.8913], ["O", 0.9253, 0.1294, 0.7662], ["Lu", 0.8355, 0.2481, 0.8539], ["O", 0.734, 0.3643, 0.7226], ["O", 0.3673, 0.0808, 0.6576], ["O", 0.2292, 0.7469, 0.6646], ["O", 0.1236, 0.5581, 0.7098]]}, "definitions": "The barrier for holes is the channel's valence edge less the insulator's, and that for electrons is the insulator's conduction edge less the channel's. By our own rule, the glass's valence edge passes over one filled level for every 20 anions, which in oxides usually puts it 0.2 to 0.7 eV under the highest, and with nitrogen can put it further. Its conduction edge passes over up to as many empty levels that are spread over fewer than ten atoms.", "run_times": ["r²SCAN and HSE06 on the channel's crystal (4 atoms): 11 s on 16 vCPUs (Intel Xeon).", "melt, quench and vibrations of the glass with PET-MAD, 6 runs (109 atoms): 2,898 to 3,067 s each on 4 vCPUs (AMD EPYC).", "r²SCAN relaxation of the glass in the DFT code, 6 runs (109 atoms): 310 to 985 s each on 16 vCPUs (Intel Xeon).", "levels of the glass in the DFT code, once with HSE06 and twice with dielectric-dependent PBE0, 6 runs (109 atoms): 480 to 812 s each on 16 vCPUs (Intel Xeon).", "melt and quench of the insulator on the channel with PET-MAD, 10 runs (292 atoms): 722 to 2,071 s each on 16 vCPUs (AMD EPYC, Intel Xeon).", "r²SCAN relaxation of the stack in the DFT code, 10 runs (382 atoms): 522 to 1,397 s each on 16 vCPUs (Intel Xeon)."]}